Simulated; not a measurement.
{"formula": "Ba2Pd6AgSb", "space_group": "C2/m", "property": "Bader charges", "method": {"name": "r²SCAN, with Bader's analysis of the density", "program": "our DFT code", "known_error": "In our tests on over 100 crystals, our DFT code's and VASP's mean charges of an element differed by 0.01 e in the median, and by about 0.3 e at most, in perchlorates, where our DFT code's match a calculation with all the electrons."}, "notes": ["Sites are numbered by element in the order of the structure's list, and are given only where an element's atoms differ by 0.05 e or more.", "A Bader charge is not an oxidation state: in a salt it's usually smaller, and in an alloy it also counts how the atoms share the space.", "Our own script averages the atoms' charges, and gives any maximum of the density on a bond between two like atoms of a non-metal or metalloid to those atoms.", "Electrons between the atoms, as in an electride, count as an atom's unless the density has a maximum there.", "The values leave out spin–orbit coupling."], "structure": {"cell": {"a": 12.656, "b": 5.62, "c": 8.962, "beta": 132.97}, "sites": [["Ba", "4i", 0.2642, 0, 0.805], ["Pd", "4i", 0.2481, 0, 0.4043], ["Pd", "8j", 0.0153, 0.2403, 0.2775], ["Ag", "2a", 0, 0, 0], ["Sb", "2d", 0, 0.5, 0.5]], "relaxed_in": "r²SCAN", "starting_structure": "a calculated one from the Alexandria database"}, "values": {"mean_charges_e": {"Ba": 1.34, "Pd": -0.45, "Ag": -0.22, "Sb": 0.27}, "charges_of_unlike_sites_e": {"Pd1": -0.37, "Pd2": -0.5}, "mean_basin_volumes_Å3": {"Ba": 27.1, "Pd": 22.2, "Ag": 22.4, "Sb": 23.6}}, "ground_state": {"method": "r²SCAN", "program": "our DFT code", "energy_above_hull_meV_per_atom": 72, "magnetic_order": "none"}, "run_times": {"this_property": ["Our DFT code, r²SCAN single point with Bader charges (10 atoms, 384 k-points): 12 s on 16 vCPUs (AMD EPYC)."]}}